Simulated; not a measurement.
{"formula": "LiEuH3", "space_group": "Pm-3m", "property": "optical response and colour of a metal", "method": {"name": "r²SCAN", "program": "dft", "known_error": "In our tests on 21 metals, its reflectance near 633 nm missed the measured one by 4 percentage points in the median, but by 19 to 28 in copper, TiN and AuAl₂, and in an earlier test by 38 in VN."}, "notes": ["The spectrum is that of independent particles, without local fields or spin–orbit coupling. The free electrons' damping isn't calculated, but taken as 0.1 eV. The transitions between bands are smeared by 0.1 eV, and their lifetimes, which would smooth peaks and dips, are left out.", "A reflectance is a flat surface's at normal incidence, and the colour is that of its mirror reflection in daylight. They and ε are means over polarisations. The film is free-standing and has that mean ε, and the sunlight is AM1.5G. The sphere is far smaller than the wavelength, and a value for a range is a mean over photon energy. The dip is the lowest clear local minimum from 390 to 750 nm, and its place is only rough.", "These are the figures of the magnetic order that is given, and can change much with that order. The plasma energy and colour can be far off if the moments are false. r²SCAN misplaces the f levels of Eu, so the transitions from or to them are unreliable.", "The remaining notes are on the crystal's structure and ground state.", "r²SCAN can make the volume of a compound of divalent Eu 5% too small.", "r²SCAN can choose the wrong magnetic order in a metal."], "caution": "Some of these results are doubtful; see the notes after them.", "values": {"unscreened_plasma_energy_of_free_electrons_eV": null, "lowest_plasmon_eV": null, "interband_onset_eV": null, "reflectance_percent": {"450 nm": 14, "550 nm": 17, "633 nm": 18, "650 nm": 18}, "permittivity_at_633_nm": {"ε1": 4.8, "ε2": 2.6}, "dip_in_reflectance": {"wavelength_nm": 470, "reflectance_percent": 13}, "interband_ε2": {"0.5 eV": 4.6, "0.75 eV": 5.7, "1 eV": 5.4, "1.25 eV": 3.5, "1.5 eV": 2.2, "2 eV": 2.6, "3 eV": 1.5, "5 eV": 5.5}, "colour_CIELAB": {"L*": 48, "a*": 2, "b*": 6, "C*": 7}, "sunlight_absorbed_by_an_opaque_piece_percent": 82, "daylight_through_a_10_nm_film_percent": 74, "absorption_of_a_small_sphere_in_water_um2_per_um3": {"400 to 700 nm": 8.0, "700 to 1350 nm": 6.6}, "mean_interband_ε2_from_800_to_2500_nm": 4.4}, "structure": {"cell": {"a": 3.72}, "sites": [["Li", "1a", 0, 0, 0], ["Eu", "1b", 0.5, 0.5, 0.5], ["H", "3d", 0.5, 0, 0]], "relaxed_in": "r²SCAN", "starting_structure": "a measured one, of the deuterated compound, from the Crystallography Open Database"}, "ground_state": {"method": "r²SCAN", "program": "dft", "energy_above_hull_meV_per_atom": 0, "magnetic_order": "ferromagnetic"}, "notes_on_the_results": {"notes": ["In this method it is a semimetal, whose few free carriers depend on how the Fermi level is smeared. Their plasma energy comes out about 1.1 eV, which is too rough to count as a value, and the plasmon gets none either.", "Up to 8 eV, the mean ε₂ of the transitions between bands has local peaks of 6.0 at 0.8 eV, 3.0 at 2.2 eV and 8.5 at 5.8 eV. It is already over 1 at 0.3 eV, the lowest energy that is looked at, so no onset is given.", "Between 0.5 and 5 eV, a small sphere of it in water absorbs with its most prominent peak at 2.28 eV, where its cross-section for each volume is 11 μm² per μm³ and ε is 4.0 + 2.8i. By 5 eV that cross-section has risen further, to 21. The sphere's plasmon needs ε₁ near −3.5 and a small ε₂.", "The remaining notes are on the crystal's structure and ground state.", "Its volume ends 5% smaller than in the measured structure from which it began, which is beyond the usual error.", "r²SCAN puts europium's filled 4f states too high, which often closes a gap, and then makes its magnetic order unreliable. In that functional the crystal's electrons nearly fill whole bands, so the real one may well be a semiconductor."]}, "run_times": {"this_property": ["r²SCAN single point with independent-particle optics (5 atoms, 2,048 k-points, 31 empty bands, spin-polarised): 1.8 min on 4 vCPUs (AMD EPYC)."]}}